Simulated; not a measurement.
{"formula": "CoBiAs", "space_group": "P2_1/c", "property": "plasma frequency and Fermi velocity", "method": {"name": "r²SCAN", "program": "The DFT code and BoltzTraP2 26.3.1", "known_error": "In our tests on 28 metals, its plasma frequencies missed the measured ones by 13% in the median and were mostly too high, most of all in the magnets Fe and FeSn, at 1.7 and 2.6 times the measured."}, "notes": ["BoltzTraP2 interpolated the bands from 742 irreducible k-points. The sums over the Fermi surface are at 300 K, without spin–orbit coupling. The plasma frequency is Drude's, unscreened. All electrons are taken to have one mean free path λ, which isn't calculated. Correlations that make electrons heavier are left out.", "The remaining notes are on the crystal's structure and ground state.", "r²SCAN puts the magnetic metals Cr, Fe and Co too low in energy beside many of their compounds, so one that has been made can seem unstable, most of all where that element is among its competing phases."], "caution": "Some of these results are doubtful; see the notes after them.", "values": {"plasma_frequency_eV": 1.42, "rms_fermi_velocity_1e5_m_per_s": 3.79, "resistivity_times_mean_free_path_1e-16_ohm_m2": 96.8, "lowest_plasma_frequency_eV": 0.81, "highest_plasma_frequency_eV": 1.72, "resistivity_times_mean_free_path_along_best_axis_1e-16_ohm_m2": 74.0, "resistivity_times_mean_free_path_along_worst_axis_1e-16_ohm_m2": 241}, "structure": {"cell": {"a": 6.342, "b": 6.241, "c": 6.354, "beta": 115.8}, "sites": [["Co", "4e", 0.2008, 0.0179, 0.2033], ["Bi", "4e", 0.3474, 0.6332, 0.1383], ["As", "4e", 0.144, 0.1462, 0.839]], "relaxed_in": "r²SCAN", "starting_structure": "a calculated one from the Alexandria database"}, "ground_state": {"method": "r²SCAN", "program": "dft", "energy_above_hull_meV_per_atom": 84, "magnetic_order": "none"}, "notes_on_the_results": {"notes": ["The plasma frequency is 1.72 eV at 4° from [10−1], 1.56 along b and 0.81 at 4° from [101], with a root mean square of 1.42. On their own k-mesh, these sums have 0.10 states per eV and atom at the Fermi level.", "The resistivity times λ is 74.0 × 10⁻¹⁶ Ω m² at 5° from [10−1], 75.1 along b and 241 at 5° from [101], with a harmonic mean of 96.8.", "In this method it has few carriers, whose number rests on a slight overlap of the bands, so these figures are only rough."]}, "run_times": {"this_property": ["r²SCAN single point with band energies, 5 runs (12 atoms, 192 k-points): from 15 s (bands at 102 k-points) to 34 s (bands at 320 k-points) on 16 vCPUs (AMD EPYC), summing to 2.0 min.", "BoltzTraP2, band interpolation and Boltzmann transport, 3 runs (12 atoms): from 2 s (5 bands, 102 irreducible k-points) to 6 s (7 bands, 742 irreducible k-points) on 4 vCPUs (AMD EPYC), summing to 11 s.", "Together these used 33 vCPU-minutes."]}}